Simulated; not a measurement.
{"material": "Fd-3m ZnGa₂O₄(110) on Pm-3m FeCo(110)", "what": "A dielectric film's permittivity, and the inverse capacitance of its ideal interface, calculated in r²SCAN+rVV10", "check_against_measurements": "The interface capacitance from this method failed its check against measurements, so it is only an ideal, abrupt interface's and shouldn't be taken for a real device's. On six measured capacitors it did worse than guessing, being about 60 m²/F too low for two of amorphous Al₂O₃, for which sapphire stood in, and from 7 too low to 9 too high for the others. The permittivities were far better than guessing, but also missed the bars that were set beforehand: the static one through a few crystals with soft modes, and the electronic one narrowly.", "cell": {"method": "Both lattices are from r²SCAN+rVV10 in VASP, and the electrode is strained to fit the film. This is the pair's smallest fit, whose faces needn't be those that would grow. The learned potential PET-MAD, with D3's dispersion, relaxed 32 placings and chose the endings and how the two lie. The potential has no spin, so it held the electrode rigid, with stand-ins for any Fe or Co. r²SCAN+rVV10 in our DFT code then relaxed the stack to 0.01 eV/Å, within any symmetry that it nearly had, and with the electrode's last 3 Å held where that potential left it. In DFT the electrode started as a ferromagnet. It wasn't searched for unstable modes, and nothing tests whether the two would react.", "film": {"bulk_lattice_lengths_A": [8.322, 8.322, 8.322], "atoms": 112, "thickness_between_outer_atoms_A": 24.0, "plane_at_the_interface_before_relaxing": "2 O and 1 Ga"}, "electrode": {"bulk_lattice_lengths_A": [2.828, 2.828, 2.828], "atoms": 40, "thickness_between_outer_atoms_A": 7.9, "plane_at_the_interface_before_relaxing": "4 Fe and 4 Co", "strain_in_the_plane": "+4.0% and +4.0%"}, "shortest_distance_across": "1.96 Å, from the electrode's Fe to the film's O"}, "warnings": ["Some of these results are doubtful; see the notes after them."], "definitions": "The permittivity is along the film's normal. For a film of thickness t, 1/C per area is t/(ε ε₀) plus this one interface's inverse capacitance, and a capacitor's other interface adds its own. t counts from where the film would begin if all its atoms had the density of its middle, and each Å by which that plane is moved into the film adds 11.29/ε m²/F. A negative value only means that the film acts thinner than t. The added oxide thickness is the same quantity in Å of SiO₂. The electrode's imperfect screening is included. A small part of that, the Fermi level's rise within its bands, was worked out from its levels outside the program. Here t counts from 1.28 Å above the electrode's highest atom. Our DFT code's own output counts t from the input's dielectric_boundary, midway between the two sides, and lacks that small part, so it prints another value.", "with_relaxed_ions": {"method": "r²SCAN+rVV10, on 5×3 k-points with 0.15 eV of Gaussian smearing. A charged sheet over the film draws in 3×10¹² electrons per cm², and the values come from a straight line through the potential's change in the film. The ions relax in its field, at 0 K, with the film free along its normal and in shear but clamped in its plane. Constant forces cancel those that the first relaxation left.", "program": "Our DFT code (PAW, 500 eV)", "known_error": "The permittivity was a median of 4% from measurements at room temperature, on 39 crystals, but four of the five measured above 30 came out 18 to 110% too high. The inverse capacitance failed its check, and in trials on about 40 stacks a thicker film, a tighter relaxation or an electrode's finer k-mesh moved it by up to 0.8 m²/F, but for one that then fell into another structure.", "warnings": ["Some of these results are doubtful; see the notes after them."], "moment_of_the_cell_bohr_magnetons": 97.7, "errors_from_the_lines_bend_and_any_leak_alone": {"permittivity": 0.1, "inverse_capacitance_m2_per_F": 0.2}, "static_permittivity": 10.5, "inverse_interface_capacitance_m2_per_F": -1.3, "added_oxide_thickness_A": -0.5, "notes_on_the_results": {"warnings": ["The gate stack's results may be inaccurate because the permittivity varies by 1.1% near the middle of the film. Use a thicker film of one material."]}}, "with_frozen_ions": {"method": "r²SCAN+rVV10, on 5×3 k-points with 0.15 eV of Gaussian smearing. A charged sheet over the film draws in 3×10¹² electrons per cm², and the values come from a straight line through the potential's change in the film. The ions are frozen.", "program": "Our DFT code (PAW, 500 eV)", "known_error": "The permittivity was 5% too high on average, against 36 measured crystals. This inverse capacitance wasn't compared with measurements. A k-mesh twice as fine moved it by up to 0.3 m²/F on ten electrodes. VASP repeated it within 0.5 on five of the six stacks that had a value in both codes.", "warnings": ["Some of these results are doubtful; see the notes after them."], "moment_of_the_cell_bohr_magnetons": 97.7, "errors_from_the_lines_bend_and_any_leak_alone": {"permittivity": 0.03, "inverse_capacitance_m2_per_F": 0.3}, "electronic_permittivity": 3.9, "inverse_interface_capacitance_m2_per_F": -2.5, "added_oxide_thickness_A": -0.9, "notes_on_the_results": {"warnings": ["The gate stack's results may be far off because 1.4% of the carriers leaked into the film. Try fewer carriers or a smaller smearing width. If the film atoms closest to the channel are conducting, move dielectric_boundary past them."]}}, "bulk_crystal": {"method": "The dielectric response of the film's bulk crystal in r²SCAN+rVV10, along the film's normal, at 0 K and in a fixed cell", "program": "our DFT code", "known_error": "Against measurements, the electronic value was 5% too high on average (41 crystals). The static one was a median of 5% off (43), but up to 60% too high where a mode is soft, and over three times too high in rutile.", "pressure_at_this_lattice_GPa": -1.0, "static_permittivity": 10.5, "electronic_permittivity": 3.87}, "structure": {"about": "As relaxed above. The first 112 atoms are the film's.", "cell_in_the_plane_A": [[5.885, 0.0], [0.0, 8.322]], "symbols": "O Ga O Zn Zn Ga Ga O O O O O O Ga Ga O O Zn Zn Ga Ga O O O O O O Ga Ga O O Zn Zn Ga Ga O O O O O O Ga Ga O O Zn Zn Ga Ga O O O O O O Ga Ga O O Zn Zn Ga Ga O O O O O O Ga Ga O O Zn Zn Ga Ga O O O O O O Ga Ga O O Zn Zn Ga Ga O O O O O O Ga Ga O O Zn Zn Ga Ga O O O O O Ga O Fe Co Fe Co Fe Co Fe Co Fe Co Fe Co Fe Co Fe Co Fe Co Fe Co Fe Co Fe Co Fe Co Fe Co Fe Co Fe Co Fe Co Fe Co Fe Co Fe Co", "positions_A": "-0.33 0.89 38.88; -0.33 7.53 38.45; -0.33 5.64 38.50; -0.33 2.20 37.48; 2.61 8.28 36.87; 4.21 5.26 37.10; 1.00 5.26 37.10; 1.05 7.28 37.12; 1.18 3.43 37.17; 4.16 7.28 37.12; 4.04 3.43 37.17; -0.33 5.51 35.73; 2.61 5.31 35.99; 2.61 3.25 35.93; 5.55 7.47 35.63; 5.55 1.10 35.61; 2.61 1.32 35.60; 2.61 6.39 34.28; 5.55 4.27 34.20; 1.12 1.26 34.26; 4.09 1.26 34.26; 3.92 3.21 34.29; 4.19 7.57 34.23; 1.29 3.21 34.29; 1.03 7.57 34.23; 2.61 1.33 32.94; -0.34 1.14 32.92; -0.34 7.48 32.77; 2.61 3.32 32.84; 2.61 5.30 32.67; -0.34 5.49 32.65; -0.34 2.28 31.31; 2.61 0.19 31.34; 4.08 5.39 31.33; 1.14 5.39 31.33; 1.00 7.37 31.32; 1.27 3.41 31.34; 4.21 7.37 31.32; 3.94 3.41 31.34; -0.34 5.48 29.99; 2.61 5.29 30.00; 2.61 3.30 29.88; -0.34 7.47 29.85; -0.34 1.13 29.72; 2.61 1.32 29.73; 2.61 6.43 28.40; -0.34 4.35 28.39; 1.14 1.23 28.39; 4.08 1.23 28.39; 3.94 3.21 28.40; 4.21 7.57 28.39; 1.27 3.21 28.40; 1.00 7.57 28.39; 2.61 1.33 27.06; -0.34 1.14 27.06; -0.34 7.48 26.92; 2.61 3.32 26.94; 2.61 5.30 26.80; -0.34 5.49 26.79; -0.34 2.27 25.46; 2.61 0.19 25.46; 4.08 5.39 25.46; 1.13 5.39 25.46; 1.00 7.38 25.45; 1.27 3.41 25.47; 4.21 7.38 25.45; 3.94 3.41 25.47; -0.34 5.49 24.12; 2.61 5.29 24.13; 2.60 3.31 24.01; -0.34 7.47 23.98; -0.34 1.13 23.86; 2.60 1.32 23.86; 2.60 6.45 22.53; -0.34 4.36 22.51; 1.14 1.23 22.52; 4.07 1.23 22.52; 3.94 3.22 22.54; 4.21 7.57 22.51; 1.27 3.22 22.54; 1.00 7.57 22.51; 2.60 1.33 21.18; -0.34 1.14 21.20; -0.34 7.49 21.02; 2.60 3.33 21.11; 2.60 5.31 20.93; -0.34 5.49 20.91; -0.34 2.28 19.62; 2.60 8.47 19.58; 4.07 5.42 19.58; 1.14 5.42 19.58; 0.98 7.38 19.56; 1.26 3.42 19.64; 4.22 7.38 19.56; 3.95 3.42 19.64; 5.54 5.49 18.24; 2.60 5.28 18.24; 2.60 3.27 18.25; 5.54 7.43 17.98; -0.34 1.17 17.99; 2.60 1.33 17.97; 2.60 6.47 16.51; 5.54 4.32 16.74; 1.10 1.21 16.70; 4.11 1.21 16.70; 3.93 3.19 16.76; 4.13 7.65 16.68; 1.27 3.19 16.76; 1.07 7.65 16.68; 5.54 1.28 15.22; 2.60 3.93 15.58; 5.54 4.93 14.90; 1.12 4.60 6.00; 2.59 2.52 6.00; 1.12 2.52 7.91; 2.59 4.60 7.91; 1.13 4.60 9.85; 2.59 2.51 9.87; 1.10 2.50 11.82; 2.59 4.59 11.77; 1.16 4.61 13.68; 2.59 2.48 13.67; 1.12 0.44 6.00; 2.59 6.68 6.00; 1.12 6.68 7.91; 2.59 0.44 7.91; 1.13 0.44 9.89; 2.59 6.69 9.88; 1.11 6.70 11.86; 2.59 0.42 11.88; 1.17 0.43 13.91; 2.60 6.67 13.73; 4.07 4.60 6.00; 5.54 2.52 6.00; 4.07 2.52 7.91; 5.54 4.60 7.91; 4.06 4.60 9.85; 5.54 2.51 9.86; 4.08 2.50 11.82; 5.54 4.61 11.77; 4.03 4.61 13.68; 5.54 2.57 13.71; 4.07 0.44 6.00; 5.54 6.68 6.00; 4.07 6.68 7.91; 5.54 0.44 7.91; 4.06 0.44 9.89; 5.54 6.69 9.88; 4.08 6.70 11.86; 5.54 0.43 11.88; 4.03 0.43 13.91; 5.54 6.64 13.79"}, "notes_on_the_results": {"warnings": ["At the interface, 2 O and 1 Ga of the film's atoms lost at least half of their bonds within it."]}, "run_times": ["structure search with the learned potential PET-MAD and D3 (152 atoms): 388 s on 16 vCPUs (AMD EPYC).", "r²SCAN+rVV10 relaxation of the stack in our DFT code (152 atoms): 1,174 s on 32 vCPUs (AMD EPYC).", "r²SCAN+rVV10 gating of the stack with frozen ions in our DFT code (152 atoms): 1,460 s on 32 vCPUs (AMD EPYC).", "r²SCAN+rVV10 gating of the stack with relaxed ions in our DFT code (152 atoms): 3,937 s on 60 vCPUs (Intel Xeon).", "r²SCAN+rVV10 dielectric response of the bulk crystal in our DFT code (14 atoms): 44 s on 16 vCPUs (AMD EPYC)."]}